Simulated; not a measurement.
{"property": "core-level binding energies and their shifts (XPS)", "surface": "bare Cu(111)", "species": "SiMe3(OMe) (methoxytrimethylsilane), adsorbed whole. Its O is bonded to 1 Cu of the surface.", "structure_from": "r²SCAN+rVV10 in our DFT code relaxed it, after a search with a learned potential. It's the lowest structure found in which the adsorbate stays whole, and its reactions, which may lead lower, weren't searched for. In that functional it lies at -0.68 eV from the clean slab and the free adsorbate.", "series": ["Core levels after adsorption of trimethylsilyl compounds, Me3SiX, on bare Cu(111), changing the group X", "Core levels after adsorption of the methoxysilanes on bare Cu(111), changing the number of methoxy groups", "Core levels after adsorption of SiMe3(OMe) on the close-packed faces of bare metals, changing the metal", "Core levels after adsorption of SiMe3(OMe) on the metals, nitrides and oxides that meet in selective deposition, changing the surface"], "slab": "The slab was cut from the bulk crystal, with 4 atomic layers. The lowest 2 are held at the bulk's places. Here its cell has 64 Cu, Si, 4 C, 12 H and O in all, on 0.88 nm², which makes 1.14 of the added species per nm².", "definition": "A binding energy is the energy that takes one electron out of that atom's core shell, with the other electrons relaxed and the nuclei held, as in the main line of an X-ray photoelectron spectrum (XPS). It counts from the Fermi level. For a shift from a gas, the clean face's work function is added. A shift is this line less the other, so that a positive one is a higher binding energy. Its initial-state part is the change in the depth of the shell's Kohn–Sham level without a hole, and its final-state part is the rest, which is negative where the hole is better screened. Satellites, multiplets and vibrations are left out.", "method": "Plane-wave PAW DFT in VASP 6.6.1, in r²SCAN, RPBE and PBEsol, all on that one structure, with a cutoff of 450 eV, real-space projectors, Gaussian smearing of 0.15 eV, a shifted 4×4 mesh, and the Coulomb kernel cut off across the vacuum. The PAW files are Cu, Si_GW, C, H and O. Each energy is the difference of two self-consistent total energies, with and without the hole (ΔSCF). The hole is spherical and has no spin, and the rest of the core is frozen. The runs have no spin. The electron goes to the Fermi level. Our own classical correction, for a charge and its mirror image with the calculated dipole, takes out the repulsion of the hole's periodic images. Charges are Bader's, from critic2, and count the hole's own. They're only a rough guide to a shift, since a hole makes its atom's basin swell, and the border between two atoms of one element moves easily. So a species' gain of Bader electrons overstates what the hole draws from the slab, most of all where its atom is bonded to the surface. A bond here is a distance within about 0.4 Å of the sum of two covalent radii.", "scale": "The calculation gives only differences, so each functional is made to match one measured line of each element, which no shift depends on: Si 2p3/2 at 107.1 eV in SiH4 gas (our estimate from the 107.3 eV that Ozaki et al., 2016 give for Si 2p, which we take for the doublet's centre); O 1s at 539.9 eV in H2O gas (as given by Ozaki et al., 2016); C 1s at 290.84 eV in CH4 gas (as given by Wang and Chong, 2025); Cu 2p3/2 at 932.7 eV from the Fermi level in copper (as given by the X-Ray Data Booklet).", "known_errors": "Our lab check was on faces of metals, clean and with atoms or small molecules. r²SCAN missed 19 measured shifts of the substrate's own top atoms by 0.07 eV on average, or 20% of their mean size (RPBE by 0.06 eV and PBEsol by 0.06 eV), and by 0.1 at most, and had the right sign in 15 of the 15 of 0.2 eV or more. It missed 34 binding energies by 0.20 eV on average, or 0.05% (RPBE by 0.26 eV and PBEsol by 0.27 eV), and by 0.7 at most. In a change of those from one species or surface to another it missed by 0.29 eV, or 23% of the changes' mean size. That met our own marks. It had no case like this one, with such a species on this sort of substrate, so these values' errors may be larger. On the molecules by which we chose the PAW files, r²SCAN's shifts differed on average from those of all-electron PySCF, whose whole core relaxes, by 0.18 eV for Si (7%; 6 molecules; 0.11 eV in the final-state part alone), 0.03 eV for O (2%; 8 molecules; 0.05 eV in the final-state part alone), 0.05 eV for C (1%; 10 molecules; 0.03 eV in the final-state part alone) and 0.09 eV for Cu (16%; 3 molecules; 0.10 eV in the final-state part alone). In tests on Al, Cu or Ru, a line moved by 0.02 eV on average and 0.07 at most with the holes twice as far apart, at the same coverage (6 holes, in PBEsol); by 0.01 eV on average and 0.02 at most with a finer k-mesh (6 holes, in PBEsol); by 0.04 eV on average and 0.14 at most with a cutoff of 600 eV and exact projectors (6 holes, in r²SCAN). At the top of a tall species the holes' distance moved one by 0.11 eV. No thicker slab of a metal was tested. No shift of a surface species from a free molecule was checked against measurements, and such a one also has the error of the face's vacuum level. The lines are for this coverage, and include the field of the species in the other cells. In three PBEsol tests outside metals, a quarter of the coverage moved a line by 0.14 to 0.37 eV, or 14 to 27% of the species' change to the vacuum level. A line also depends on its structure: bonds 0.02 Å shorter moved one molecule's Hf 4f by 0.22 eV.", "substrate": {"about": "Its own lines are of a hole in a supercell of 64 atoms of the bulk crystal, at the slab's calculated lattice. The scales' crystals have lattices of their own, so even a pure metal's line can differ a little from the one that sets its scale.", "binding_energy_eV": {"Cu 2p3/2": {"r²SCAN": 932.8, "RPBE": 932.81, "PBEsol": 932.81}}, "clean_face's_work_function_eV": {"r²SCAN": 4.85, "RPBE": 4.61, "PBEsol": 4.92}, "work_function_with_the_species_in_r²SCAN_eV": 3.74}, "lines": [{"line": "Si 2p3/2", "atom": "Si1", "which_is": "Si in SiMe3(OMe), bonded to O and 3 C", "atoms_like_it_with_itself": 1, "bond_lengths_ang": {"O": [1.69], "C": [1.86, 1.86, 1.87]}, "height_over_the_clean_face's_outermost_heavy_atom_ang": 3.6, "doubt": "With a hole in every cell the work function is under 2 eV, so the species probably draws too many electrons. In one such test, putting the holes twice as far apart cut those by 30%, and the line by 0.11 eV.", "binding_energy_eV": {"r²SCAN": 101.23, "RPBE": 101.22, "PBEsol": 101.07}, "shifts": [{"from": "free SiMe3(OMe)'s Si bonded to O and 3 C", "eV": {"r²SCAN": -0.24, "RPBE": -0.4, "PBEsol": -0.31}, "initial-state_part_in_r²SCAN_eV": 1.34, "final-state_part_in_r²SCAN_eV": -1.58}], "in_r²SCAN": {"bader_charge_without_and_with_the_hole_e": [2.89, 2.2], "species'_gain_of_bader_electrons_with_the_hole": 0.31, "correction_for_the_hole's_images_already_included_eV": -0.22}}, {"line": "O 1s", "atom": "O2", "which_is": "O in SiMe3(OMe), bonded to C and Si, and to Cu of the surface", "atoms_like_it_with_itself": 1, "bond_lengths_ang": {"C": [1.43], "Si": [1.69], "surface Cu": [2.38]}, "height_over_the_clean_face's_outermost_heavy_atom_ang": 2.5, "binding_energy_eV": {"r²SCAN": 532.25, "RPBE": 532.22, "PBEsol": 532.23}, "shifts": [{"from": "free SiMe3(OMe)'s O bonded to C and Si", "eV": {"r²SCAN": -0.48, "RPBE": -0.67, "PBEsol": -0.53}, "initial-state_part_in_r²SCAN_eV": 1.8, "final-state_part_in_r²SCAN_eV": -2.28}], "in_r²SCAN": {"bader_charge_without_and_with_the_hole_e": [-1.38, -0.82], "species'_gain_of_bader_electrons_with_the_hole": 0.29, "correction_for_the_hole's_images_already_included_eV": -0.11}}, {"line": "C 1s", "atom": "C3", "which_is": "C in SiMe3(OMe), bonded to 3 H and O", "atoms_like_it_with_itself": 1, "bond_lengths_ang": {"H": [1.09, 1.1, 1.1], "O": [1.43]}, "height_over_the_clean_face's_outermost_heavy_atom_ang": 2.9, "binding_energy_eV": {"r²SCAN": 286.19, "RPBE": 286.14, "PBEsol": 286.0}, "shifts": [{"from": "free SiMe3(OMe)'s C bonded to 3 H and O", "eV": {"r²SCAN": -1.1, "RPBE": -1.28, "PBEsol": -1.15}, "initial-state_part_in_r²SCAN_eV": 1.22, "final-state_part_in_r²SCAN_eV": -2.32}], "in_r²SCAN": {"bader_charge_without_and_with_the_hole_e": [0.48, -0.62], "species'_gain_of_bader_electrons_with_the_hole": 0.34, "correction_for_the_hole's_images_already_included_eV": -0.09}}, {"line": "C 1s", "atom": "C4", "which_is": "C in SiMe3(OMe), bonded to 3 H and Si", "atoms_like_it_with_itself": 3, "bond_lengths_ang": {"H": [1.09, 1.09, 1.1], "Si": [1.86]}, "height_over_the_clean_face's_outermost_heavy_atom_ang": 3.1, "doubt": "With a hole in every cell the work function is under 2 eV, so the species probably draws too many electrons. In one such test, putting the holes twice as far apart cut those by 30%, and the line by 0.11 eV.", "binding_energy_eV": {"r²SCAN": 284.04, "RPBE": 284.1, "PBEsol": 283.99}, "shifts": [{"from": "free SiMe3(OMe)'s C bonded to 3 H and Si", "eV": {"r²SCAN": -0.92, "RPBE": -1.07, "PBEsol": -0.96}, "initial-state_part_in_r²SCAN_eV": 1.11, "final-state_part_in_r²SCAN_eV": -2.03}], "in_r²SCAN": {"bader_charge_without_and_with_the_hole_e": [-0.76, -1.46], "species'_gain_of_bader_electrons_with_the_hole": 0.31, "range_of_the_like_atoms'_initial-state_shifts_from_this_one_eV": [-0.06, 0.12], "correction_for_the_hole's_images_already_included_eV": -0.13}}, {"line": "Cu 2p3/2", "atom": "Cu5", "which_is": "surface Cu bonded to 9 Cu, and to O of the species", "atoms_like_it_with_itself": 1, "bond_lengths_ang": {"Cu": "2.53 to 2.58", "species O": [2.38]}, "height_over_the_clean_face's_outermost_heavy_atom_ang": 0.1, "binding_energy_eV": {"r²SCAN": 932.41, "RPBE": 932.41, "PBEsol": 932.4}, "shifts": [{"from": "the substrate's own line", "eV": {"r²SCAN": -0.39, "RPBE": -0.4, "PBEsol": -0.42}, "initial-state_part_in_r²SCAN_eV": -0.46, "final-state_part_in_r²SCAN_eV": 0.07}], "in_r²SCAN": {"bader_charge_without_and_with_the_hole_e": [0.12, 0.61], "correction_for_the_hole's_images_already_included_eV": 0.0}}], "agreement_of_the_functionals": {"shifts_whose_sign_they_agree_on": 5, "shifts_whose_sign_they_disagree_on": 0, "their_mean_span": "0.14 eV, or 23% of the shifts' mean size"}, "clean_face's_top_atoms'_binding_energies_in_r²SCAN_eV": ["Cu bonded to 9 Cu, 0.0 Å deep: 932.48", "Cu bonded to 12 Cu, 2.0 Å deep: 932.77"], "structure": {"about": "In Å, with z along the outward normal. The atoms with lines are numbered, and the rest of the species and the slab's nearest atoms follow.", "cell_ang": [[10.07, 0.0, 0.0], [-5.035, 8.721, 0.0], [0.0, 0.0, 23.0]], "atoms": ["Si1 0.00 0.00 0.00", "O2 -0.20 -1.28 -1.08", "C3 -1.05 -2.36 -0.69", "C4 1.59 0.85 -0.43", "Cu5 -0.11 -1.09 -3.45", "H 1.89 1.52 0.38", "H 1.51 1.47 -1.33", "H 2.40 0.13 -0.59", "C -1.46 1.15 -0.12", "H -2.41 0.62 0.00", "H -1.41 1.93 0.65", "H -1.48 1.66 -1.09", "C 0.12 -0.69 1.73", "H 0.41 0.11 2.42", "H 0.88 -1.47 1.80", "H -0.83 -1.10 2.09", "H -0.82 -2.69 0.33", "H -0.86 -3.20 -1.36", "H -2.11 -2.08 -0.76", "Cu -1.38 -3.29 -3.61", "Cu 1.15 1.10 -3.60", "Cu -1.38 1.10 -3.59", "Cu 2.42 -1.10 -3.59", "Cu 1.16 -3.28 -3.60", "Cu -2.65 -1.09 -3.60", "Cu -1.35 -0.38 -5.59", "Cu -0.10 -2.54 -5.59", "Cu 1.15 -0.38 -5.59", "Cu -2.63 -5.45 -3.59", "Cu -6.40 1.09 -3.59", "Cu 2.41 -5.45 -3.58", "Cu -5.14 3.26 -3.59", "Cu -5.15 -5.45 -3.59", "Cu -3.89 1.09 -3.58", "Cu -3.89 -3.27 -3.58"]}, "run_times": ["the ground state of a slab in VASP, in PBEsol and then RPBE and then r²SCAN (82 atoms): 1,835 s on 16 vCPUs (AMD EPYC).", "a core hole of a slab in VASP, in PBEsol and then RPBE and then r²SCAN, 5 runs (82 atoms): 1,872 to 3,220 s each on 16 vCPUs (AMD EPYC, Intel Xeon)."]}